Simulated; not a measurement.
{"series": "The Σ9 (771)/(-5-57)[1-10] asymmetric tilt boundary in fcc crystals", "what_changes": "the crystal", "about": "These values are gathered from the members' own records, and the series may have further members that aren't given here. A pair of members is compared in the methods that have both. The methods disagree on it if two put it in opposite orders, each by more than any stated margin, and it's otherwise too close to tell if one is within that margin. Signs are counted likewise. A percentage is null where the mean size is within the margin. Agreement between methods doesn't show that they're right.", "quantities": [{"quantity": "the boundary's energy, in J/m²", "methods_and_checks": [{"for": ["Ag", "Al", "Au", "Cu", "Ir", "Rh"], "about": "DFT at 0 K in the DFT code, on the lowest form that a search with potentials found, but for any that was set aside. r²SCAN relaxed it, and PBEsol and RPBE are single points, scaled to their own bulk volumes. The parted faces keep the boundary's repeat, with no larger reconstruction, and may keep part of the boundary. This sort missed its lab check, of clean boundaries in metals. The median of three of our higher-energy boundaries stood for a polycrystal. The energies were measured hot, and ours are at 0 K. Works of separation are unchecked."}, {"for": ["Co", "Ni", "Pd", "Pt"], "about": "DFT at 0 K in the DFT code, on the lowest form that a search with potentials found, but for any that was set aside. The parted faces keep the boundary's repeat, with no larger reconstruction, and may keep part of the boundary. This sort missed its lab check, of clean boundaries in metals. The median of three of our higher-energy boundaries stood for a polycrystal. The energies were measured hot, and ours are at 0 K. Works of separation are unchecked."}], "members": [{"member": "Ag", "note": "A lower candidate was set aside, since its grains had distorted to their middles or its relaxation hadn't ended.", "r²SCAN": 0.467, "PBEsol": 0.568, "RPBE": 0.366}, {"member": "Al", "r²SCAN": 0.592, "PBEsol": 0.51, "RPBE": 0.446}, {"member": "Au", "note": "A lower candidate was set aside, since its grains had distorted to their middles or its relaxation hadn't ended. The grains are distorted even in their middles (an atom's neighbours lie up to 0.17 Å from their places), so the two boundaries interact. ", "r²SCAN": 0.319, "PBEsol": 0.461, "RPBE": 0.255}, {"member": "Co"}, {"member": "Cu", "note": "A lower candidate was set aside, since its grains had distorted to their middles or its relaxation hadn't ended. The grains are distorted even in their middles (an atom's neighbours lie up to 0.19 Å from their places), so the two boundaries interact. ", "r²SCAN": 0.826, "PBEsol": 0.855, "RPBE": 0.673}, {"member": "Ir", "note": "The grains are distorted even in their middles (an atom's neighbours lie up to 0.13 Å from their places), so the two boundaries interact. ", "r²SCAN": 1.435, "PBEsol": 1.574, "RPBE": 1.314}, {"member": "Ni"}, {"member": "Pd"}, {"member": "Pt"}, {"member": "Rh", "r²SCAN": 1.287, "PBEsol": 1.437, "RPBE": 1.163}]}, {"quantity": "the work of separation, in J/m²", "methods_and_checks": [{"for": ["Ag", "Al", "Au", "Cu", "Ir", "Rh"], "about": "DFT at 0 K in the DFT code, on the lowest form that a search with potentials found, but for any that was set aside. r²SCAN relaxed it, and PBEsol and RPBE are single points, scaled to their own bulk volumes. The parted faces keep the boundary's repeat, with no larger reconstruction, and may keep part of the boundary. This sort missed its lab check, of clean boundaries in metals. The median of three of our higher-energy boundaries stood for a polycrystal. The energies were measured hot, and ours are at 0 K. Works of separation are unchecked."}, {"for": ["Co", "Ni", "Pd", "Pt"], "about": "DFT at 0 K in the DFT code, on the lowest form that a search with potentials found, but for any that was set aside. The parted faces keep the boundary's repeat, with no larger reconstruction, and may keep part of the boundary. This sort missed its lab check, of clean boundaries in metals. The median of three of our higher-energy boundaries stood for a polycrystal. The energies were measured hot, and ours are at 0 K. Works of separation are unchecked."}], "members": [{"member": "Ag", "note": "A lower candidate was set aside, since its grains had distorted to their middles or its relaxation hadn't ended.", "r²SCAN": 1.6, "PBEsol": 1.72, "RPBE": 0.9}, {"member": "Al", "r²SCAN": 1.53, "PBEsol": 1.7, "RPBE": 1.26}, {"member": "Au", "note": "A lower candidate was set aside, since its grains had distorted to their middles or its relaxation hadn't ended. The grains are distorted even in their middles (an atom's neighbours lie up to 0.17 Å from their places), so the two boundaries interact. ", "r²SCAN": 1.61, "PBEsol": 1.83, "RPBE": 0.9}, {"member": "Co"}, {"member": "Cu", "note": "A lower candidate was set aside, since its grains had distorted to their middles or its relaxation hadn't ended. The grains are distorted even in their middles (an atom's neighbours lie up to 0.19 Å from their places), so the two boundaries interact. ", "r²SCAN": 2.74, "PBEsol": 2.89, "RPBE": 1.9}, {"member": "Ir", "note": "The grains are distorted even in their middles (an atom's neighbours lie up to 0.13 Å from their places), so the two boundaries interact. ", "r²SCAN": 4.47, "PBEsol": 4.71, "RPBE": 3.6}, {"member": "Ni"}, {"member": "Pd"}, {"member": "Pt"}, {"member": "Rh", "r²SCAN": 3.83, "PBEsol": 4.12, "RPBE": 2.98}]}, {"quantity": "the excess volume, in Å³/Å²", "methods_and_checks": [{"for": ["Ag", "Al", "Au", "Cu", "Ir", "Rh"], "about": "DFT at 0 K in the DFT code, on the lowest form that a search with potentials found, but for any that was set aside. r²SCAN relaxed it, and PBEsol and RPBE are single points, scaled to their own bulk volumes. The parted faces keep the boundary's repeat, with no larger reconstruction, and may keep part of the boundary. This sort missed its lab check, of clean boundaries in metals. The median of three of our higher-energy boundaries stood for a polycrystal. The energies were measured hot, and ours are at 0 K. Works of separation are unchecked."}, {"for": ["Co", "Ni", "Pd", "Pt"], "about": "DFT at 0 K in the DFT code, on the lowest form that a search with potentials found, but for any that was set aside. The parted faces keep the boundary's repeat, with no larger reconstruction, and may keep part of the boundary. This sort missed its lab check, of clean boundaries in metals. The median of three of our higher-energy boundaries stood for a polycrystal. The energies were measured hot, and ours are at 0 K. Works of separation are unchecked."}], "members": [{"member": "Ag", "note": "A lower candidate was set aside, since its grains had distorted to their middles or its relaxation hadn't ended.", "r²SCAN": 0.29}, {"member": "Al", "r²SCAN": 0.45}, {"member": "Au", "note": "A lower candidate was set aside, since its grains had distorted to their middles or its relaxation hadn't ended. The grains are distorted even in their middles (an atom's neighbours lie up to 0.17 Å from their places), so the two boundaries interact. ", "r²SCAN": 0.37}, {"member": "Co"}, {"member": "Cu", "note": "A lower candidate was set aside, since its grains had distorted to their middles or its relaxation hadn't ended. The grains are distorted even in their middles (an atom's neighbours lie up to 0.19 Å from their places), so the two boundaries interact. ", "r²SCAN": 0.2}, {"member": "Ir", "note": "The grains are distorted even in their middles (an atom's neighbours lie up to 0.13 Å from their places), so the two boundaries interact. ", "r²SCAN": 0.3}, {"member": "Ni"}, {"member": "Pd"}, {"member": "Pt"}, {"member": "Rh", "r²SCAN": 0.27}]}]}